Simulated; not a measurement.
{"formula": "CaPt2Al3", "space_group": "C2/m", "property": "relaxed structure and formation energy", "method": {"name": "r²SCAN", "program": "dft", "known_error": "On alloys and other crystals with few anions or none in our tests, it missed measured formation enthalpies by 0.05 eV per atom and volumes by 1.5% on average. Its competing phases and elements may have used any of our builds. Put on one zero, their energies agreed within 0.13 meV per atom in nine of ten, but about one magnetic run in fifty ended in another state."}, "notes": ["A learned potential took the relaxation's first steps, and DFT finished it. No distortion of lower symmetry was looked for, except any that an order of spins or orbitals brings, so the crystal may be unstable against one.", "The values with spin–orbit coupling rest on a further run, with no atom moved. All the others leave it out.", "The hull is built from a list of measured and predicted phases of these elements, in the same method. Most of those were relaxed by a learned potential and then loosely by DFT, which in a few left the potential's cell as it was.", "In our tests the cohesive energies of 22 transition metals missed by 0.4 eV per atom on average, and a compound carries its elements' errors in proportion.", "The states at the Fermi level are averaged over about 0.1 eV.", "A label such as Pt1 counts that element's sites, in the structure's order.", "The formation energy is relative to fcc Ca, fcc Pt and fcc Al."], "caution": "Some of these results are doubtful; see the notes after them.", "structure": {"cell": {"a": 14.474, "b": 4.199, "c": 8.242, "beta": 113.58}, "sites": [["Ca", "4i", 0.1451, 0, 0.0809], ["Pt", "4i", 0.1703, 0, 0.6364], ["Pt", "4i", 0.484, 0, 0.8281], ["Al", "4i", 0.0189, 0, 0.3447], ["Al", "4i", 0.3229, 0, 0.5546], ["Al", "4i", 0.3801, 0, 0.268]], "relaxed_in": "r²SCAN", "before_relaxation": {"source": "a calculated one from the Alexandria database", "space_group": "C2/m", "cell": {"a": 14.643, "b": 4.225, "c": 8.265, "beta": 114.09}, "sites": [["Ca", "4i", 0.1448, 0, 0.0817], ["Pt", "4i", 0.1717, 0, 0.6368], ["Pt", "4i", 0.4851, 0, 0.8276], ["Al", "4i", 0.0184, 0, 0.3453], ["Al", "4i", 0.3228, 0, 0.5546], ["Al", "4i", 0.3791, 0, 0.2673]]}}, "values": {"formation_energy_eV_per_atom": -0.97, "energy_above_hull_meV_per_atom": 65, "cohesive_energy_eV_per_atom": 5.01, "band_gap_eV": 0.0, "states_at_fermi_level_per_eV_per_atom": 0.4, "unenhanced_sommerfeld_coefficient_mJ_per_K2_per_mol_of_atoms": 0.94, "density_g_per_cm3": 7.4, "volume_Å3_per_atom": 19.13, "magnetic_order": "none", "formation_energy_with_spin_orbit_eV_per_atom": -0.961, "band_gap_with_spin_orbit_eV": 0.0, "states_at_fermi_level_with_spin_orbit_per_eV_per_atom": 0.4, "dimensions_of_bonding": 3, "is_polar": false, "nearest_neighbours_Å": {"Pt–Al": 2.4, "Ca–Pt": 3.1}, "neighbours": {"Ca": "6 Pt (2 at 3.10, 2 at 3.21 and 2 at 3.46 Å) and 7 Al at 3.12 to 3.54 Å", "Pt1": "7 Al at 2.45 to 2.80 Å and 2 Ca at 3.46 Å", "Pt2": "4 Al (1 at 2.40, 1 at 2.51 and 2 at 2.53 Å), 1 Pt at 2.68 Å and 4 Ca (2 at 3.10 and 2 at 3.21 Å)", "Al1": "4 Pt (1 at 2.52, 2 at 2.53 and 1 at 2.80 Å), 5 Al (2 at 2.80, 1 at 2.82 and 2 at 2.97 Å) and 2 Ca at 3.35 and 3.36 Å", "Al2": "4 Pt (1 at 2.51, 1 at 2.55 and 2 at 2.65 Å), 5 Al (1 at 2.80, 2 at 2.86 and 2 at 2.97 Å) and 2 Ca at 3.54 Å", "Al3": "3 Pt (1 at 2.40 and 2 at 2.45 Å), 3 Al at 2.80 Å and 3 Ca (1 at 3.12 and 2 at 3.46 Å)"}, "shortest_distances_of_other_pairs_Å": {"Ca–Ca": 3.87}, "lowest_mixture_of_other_formulas": [{"formula": "CaPt3Al5", "space_group": "Pnma", "share_of_atoms": 0.75, "formation_energy_eV_per_atom": -1.036, "structure_is_by_analogy": true}, {"formula": "CaPtAl", "space_group": "Pnma", "share_of_atoms": 0.25, "formation_energy_eV_per_atom": -1.034, "structure_is_from": "the Materials Project"}], "energy_above_that_mixture_meV_per_atom": 65}, "notes_on_the_results": {"notes": ["Another structure of this formula, one built by analogy with a form of CaPd₂Al₃, in space group P6/mmm, lies 41 meV per atom below the crystal. That structure has a formation energy of −1.012 eV per atom and 17.8 Å³ per atom, and is listed with 18 atoms in its primitive cell. On its own mesh of k-points, that structure's gap is zero in r²SCAN.", "No lower state came from starting with parallel spins."]}, "run_times": {"relaxation_and_ground_state": ["The learned potential PET-MAD, first guess at the structure, which DFT may not use (12 atoms): 12 s on 4 vCPUs (AMD EPYC).", "r²SCAN single point, 2 runs (12 atoms): 19 s (144 k-points, light settings) and 23 s (48 k-points, spin-polarised) on 4 vCPUs (Intel Xeon).", "r²SCAN single point, 3 runs (12 atoms): from 8 s (144 k-points, spin-polarised, light settings) to 14 s (441 k-points) on 16 vCPUs (Intel Xeon), summing to 34 s.", "r²SCAN relaxation (12 atoms, 200 k-points, 5 steps): 12 s on 16 vCPUs (Intel Xeon).", "r²SCAN single point with band energies (12 atoms, 200 k-points, bands at 283 k-points): 15 s on 16 vCPUs (Intel Xeon).", "r²SCAN single point with density of states (12 atoms, 108 k-points, 864-point k-mesh for the density of states): 11 s on 16 vCPUs (Intel Xeon).", "r²SCAN+SOC single point with density of states (12 atoms, 108 k-points, 864-point k-mesh for the density of states): 73 s on 16 vCPUs (Intel Xeon).", "Together these used 42 vCPU-minutes."]}}